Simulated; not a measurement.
{"formula": "AgIn4AlTe8", "space_group": "P-42m", "property": "effective masses", "method": {"name": "r²SCAN+rVV10 without spin–orbit coupling or phonons, as the bare bands' conductivity masses, averaged over each edge's carriers at 300 K", "program": "The DFT code and BoltzTraP2 26.3.1", "known_error": "In our tests against HSE06 with spin–orbit coupling, r²SCAN's mean masses were 8% off for the electrons of 12 semiconductors and 13% off for the holes of nine, which were mostly too light."}, "notes": ["A carrier's mass is the harmonic mean over directions.", "The distance to the next band is the least at one k-point, among the states within 0.1 eV of the edge.", "Spin–orbit coupling on its heavy atoms can change the masses markedly.", "Spin–orbit coupling splits a degenerate valence top, and can make the holes' density-of-states mass lighter.", "The remaining notes are on the crystal's structure and ground state.", "r²SCAN+rVV10 puts Cu's and Ag's filled d levels too high, so such a compound's gap is typically 0.6 to 1.1 eV too narrow, and can close.", "With spin–orbit coupling a gap in r²SCAN+rVV10 is usually too narrow, so it needn't be nearer the real one than the gap without."], "caution": "Some of these results are doubtful; see the notes after them.", "values": {"electron_mass_mₑ": 0.18, "electron_masses_by_direction_mₑ": {"in the ab plane": 0.16, "along c": 0.24}, "electron_density_of_states_mass_mₑ": 0.19, "effective_density_of_conduction_states_at_300_K_per_cm3": 2e+18, "conduction_bottom_at": "Γ", "distance_to_the_next_conduction_band_eV": 0.0, "hole_mass_mₑ": 0.98, "hole_masses_by_direction_mₑ": {"in the ab plane": 0.69, "along c": 6.8}, "hole_density_of_states_mass_mₑ": 4.4, "effective_density_of_valence_states_at_300_K_per_cm3": 2.3e+20, "valence_top_at": "A", "distance_to_the_next_valence_band_eV": 0.0}, "structure": {"cell": {"a": 6.226, "c": 12.391}, "sites": [["Ag", "1a", 0, 0, 0], ["In", "4m", 0, 0.5, 0.2494], ["Al", "1b", 0.5, 0.5, 0.5], ["Te", "4n", 0.2373, 0.2373, 0.3963], ["Te", "4n", 0.2709, 0.2709, 0.8852]], "relaxed_in": "r²SCAN+rVV10", "starting_structure": "a calculated one, made by putting other elements into a structure from the Materials Project or the Crystallography Open Database and relaxing it with the learned potential PET-OMat"}, "ground_state": {"method": "r²SCAN+rVV10", "program": "dft", "energy_above_hull_meV_per_atom": 8, "magnetic_order": "none"}, "notes_on_the_results": {"notes": ["Two bands meet at the valence top, to within 5 meV.", "HSE06 puts the valence top at Γ, so the holes' masses may differ from these.", "With spin–orbit coupling the valence top is at Γ, so the holes' masses may differ from these."]}, "run_times": {"this_property": ["r²SCAN+rVV10 single point with band energies, 6 runs (14 atoms, 72 k-points): from 13 s (bands at 24 k-points) to 1.7 min (bands at 320 k-points) on 16 vCPUs (AMD EPYC), summing to 5.7 min.", "r²SCAN+rVV10 single point with band energies (14 atoms, 72 k-points, bands at 1 k-point): 48 s on 4 vCPUs (Intel Xeon).", "BoltzTraP2, band interpolation and Boltzmann transport (14 atoms, 5 bands, 610 irreducible k-points): 12 s on 4 vCPUs (AMD EPYC).", "Together these used 94 vCPU-minutes."]}}